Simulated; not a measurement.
{"formula": "Mg2Al2Se5", "space_group": "P-3m1", "property": "point defect", "of": {"defect": "Li on Mg's site"}, "method": {"name": "HSE06 supercell at one k-point, with the atoms held where r²SCAN+rVV10 left them after a search in PBEsol, and corrected for its size", "program": "VASP 6.6.1, with our DFT code for the band gap and the permittivities, and pydefect 0.10.1 for the correction", "known_error": "Only two deep acceptors' levels were checked, which were 0.06 and 0.13 eV deeper than measured; it binds localised holes less deeply than our study in r²SCAN, by up to 2 eV in the widest gaps."}, "notes": ["Charges from +1 to −1 were calculated, in a supercell of 63 atoms whose images lie 10.2 Å apart. There, at one mean-value k-point, away from Γ, VASP relaxed nine defect structures with PBEsol, and then, with r²SCAN+rVV10, the best at each charge that the defect held. A relaxation stops, often at its first step in the second functional, once it is predicted to gain under 4 meV more in the first or 8 meV in the second, and that gain is counted. One that runs out of steps may have up to 50 meV left. The size correction (after Kumagai and Oba) uses a static permittivity of 7.3 to 10.5 by axis.", "Only the nearest neighbours are listed, so longer bonds may be left out.", "The remaining notes are on the crystal's structure and ground state.", "The gap in r²SCAN+rVV10 is typically 20 to 30% too narrow, by our tests."], "caution": "Some of these results are doubtful; see the notes after them.", "structure": {"cell": {"a": 3.873, "c": 16.034}, "sites": [["Mg", "2d", "1/3", "2/3", 0.099], ["Al", "2d", "1/3", "2/3", 0.67], ["Se", "1a", 0, 0, 0], ["Se", "2d", "1/3", "2/3", 0.3956], ["Se", "2d", "1/3", "2/3", 0.8126]], "relaxed_in": "r²SCAN+rVV10", "starting_structure": "a calculated one from the Materials Project"}, "values": {"host_band_gap_eV": 2.13, "stable_charges": [0, -1], "further_charges_may_be_stable": true, "transition_levels": [{"charges": "0/-1", "above_valence_band_eV": null, "below_conduction_band_eV": null}]}, "ground_state": {"method": "r²SCAN+rVV10", "program": "our DFT code", "energy_above_hull_meV_per_atom": 17, "magnetic_order": "none"}, "notes_on_the_results": {"notes": ["VASP then ran HSE06 on four of the defect's structures and on the perfect cell, with the atoms held. Those are the states that were stable in r²SCAN or might become so, and the hybrid hasn't tested any other charge. The valence-band top is the perfect cell's highest level, moved by r²SCAN's step from its k-point to the true top, and the gap of 2.1 eV is HSE06's by our DFT code.", "As the Fermi level rises through the gap, the defect's charge goes from 0 to −1. (0/−1) isn't settled: at a charge of 0, the study in r²SCAN, with self-interaction taken out, traps its hole, and the hybrid binds it less than that study does, and by under 0.6 eV if at all, on a structure from that study. It isn't known whether the defect can turn positive.", "Counting from the valence-band top, the study from r²SCAN+rVV10's energies, in the same gap, has (0/−1) at 0.56 eV. That study's energy at a charge of 0 isn't plain r²SCAN's, whose self-interaction tends to spread a carrier. The trapped hole's energy is taken from its orbital, as calculated in the same structure without that carrier.", "At a charge of −1, it has 6 Se at 2.60 to 2.77 Å, where Mg had 6 Se at 2.65 to 2.74 Å.", "With self-interaction taken out, the study in r²SCAN traps a hole 0.56 eV from the valence-band top, at a charge of 0. Methods can differ by half an eV or more on such a carrier, even on one structure.", "These further numbers aren't settled. A state at a charge of 0 isn't counted, since a carrier is bound less than in r²SCAN with its self-interaction taken out. If it is counted, then by HSE06's own states, at +1, 0 and −1, (0/−1) lies 0.29 eV above the valence-band top.", "No starting structure put a second hole into the first one's distortion, so a state with two may lie lower than any here, which would deepen its level or add one."]}, "run_times": {"this_property": ["Our DFT code, r²SCAN single point, 2 runs (9 atoms): 9 s (72 k-points) and 9 s (225 k-points) on 4 vCPUs (AMD EPYC).", "Our DFT code, r²SCAN single point with band energies, 2 runs (9 atoms, 72 k-points): 9 s (bands at 3 k-points) and 12 s (bands at 55 k-points) on 4 vCPUs (AMD EPYC).", "Our DFT code, HSE06 single point with band energies (9 atoms, 72 k-points, bands at 1 k-point): 37 s on 16 vCPUs (AMD EPYC).", "Our DFT code, r²SCAN single point with band energies (9 atoms, 144 k-points, bands at 4 k-points): 7 s on 4 vCPUs (AMD EPYC).", "Our DFT code, r²SCAN DFPT Γ-point phonons, permittivity and Born charges with their ground state (9 atoms, 98 k-points, 300-point k-mesh for the density and further k-points of its own for the field's response): 44 s on 16 vCPUs (AMD EPYC).", "pydefect, finite-size charge corrections, 19 runs: 2 to 6 s each on 4 vCPUs (AMD EPYC), summing to 73 s.", "Its runs, timed or not, include those on the perfect crystal, and the semilocal search for the defect's structures."]}}